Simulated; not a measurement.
{"formula": "Ti3TaMn8", "space_group": "P3m1", "property": "relaxed structure and formation energy", "method": {"name": "r²SCAN", "program": "dft", "known_error": "On magnetic metals in our tests, it missed measured formation enthalpies by 0.08 eV per atom and volumes by 2% on average. Its competing phases and elements may have used any of our builds. Put on one zero, their energies agreed within 0.13 meV per atom in nine of ten, but about one magnetic run in fifty ended in another state."}, "notes": ["A learned potential took the relaxation's first steps, and DFT finished it. No distortion of lower symmetry was looked for, except any that an order of spins or orbitals brings, so the crystal may be unstable against one.", "In our tests the cohesive energies of 22 transition metals missed by 0.4 eV per atom on average, and a compound carries its elements' errors in proportion.", "The states at the Fermi level are averaged over about 0.1 eV.", "A label such as Ti1 counts that element's sites, in the structure's order.", "The formation energy is relative to ω-Ti (lower in r²SCAN than its usual form), bcc Ta and antiferromagnetic δ-Mn (lower in r²SCAN than its usual form).", "Our list of phases has no other structure of this formula, so none was compared.", "A non-collinear magnetic order, of which none was calculated, may be lower.", "r²SCAN can give a metal moments that are too large, or that the real one lacks, and can choose the wrong order."], "caution": "Some of these results are doubtful; see the notes after them.", "values": {"formation_energy_eV_per_atom": -0.123, "energy_above_hull_meV_per_atom": 2, "cohesive_energy_eV_per_atom": 4.11, "band_gap_eV": 0.0, "states_at_fermi_level_per_eV_per_atom": 0.47, "unenhanced_sommerfeld_coefficient_mJ_per_K2_per_mol_of_atoms": 1.11, "density_g_per_cm3": 7.44, "volume_Å3_per_atom": 14.21, "magnetic_order": "antiferromagnetic", "kind_of_order_is_decided_in_this_method": true, "net_moment_μB_per_formula_unit": 0.0, "formation_energy_with_spin_orbit_eV_per_atom": -0.124, "band_gap_with_spin_orbit_eV": 0.0, "states_at_fermi_level_with_spin_orbit_per_eV_per_atom": 0.48, "dimensions_of_bonding": 3, "is_polar": true, "nearest_neighbours_Å": {"Mn–Mn": 2.41, "Ti–Ti": 2.85, "Ti–Ta": 2.87}, "neighbours": {"Ti1": "1 Ti at 2.85 Å, 12 Mn (6 at 2.87, 3 at 2.90 and 3 at 2.93 Å) and 3 Ta at 3.09 Å", "Ti2": "4 Ti (1 at 2.85 and 3 at 3.08 Å) and 12 Mn (6 at 2.87, 3 at 2.89 and 3 at 2.93 Å)", "Ti3": "1 Ta at 2.87 Å, 12 Mn (9 at 2.88 and 3 at 2.93 Å) and 3 Ti at 3.08 Å", "Ta": "4 Ti (1 at 2.87 and 3 at 3.09 Å) and 12 Mn (6 at 2.87, 3 at 2.89 and 3 at 2.93 Å)", "Mn1": "6 Mn (3 at 2.47 and 3 at 2.48 Å) and 6 Ti at 2.93 Å [icosahedron]", "Mn2": "6 Mn (3 at 2.47 and 3 at 2.48 Å), 3 Ti at 2.93 Å and 3 Ta at 2.93 Å [icosahedron]", "Mn3": "6 Mn at 2.41 to 2.57 Å, 5 Ti (4 at 2.87 and 1 at 2.88 Å) and 1 Ta at 2.89 Å [icosahedron]", "Mn4": "6 Mn at 2.42 to 2.57 Å, 2 Ta at 2.87 Å and 4 Ti (2 at 2.88, 1 at 2.89 and 1 at 2.90 Å) [icosahedron]"}, "lowest_mixture_of_other_formulas": [{"formula": "TiMn2", "space_group": "P6_3/mmc", "share_of_atoms": 0.75, "formation_energy_eV_per_atom": -0.134, "structure_is_from": "the Materials Project"}, {"formula": "TaMn2", "space_group": "P6_3/mmc", "share_of_atoms": 0.25, "formation_energy_eV_per_atom": -0.095, "structure_is_from": "the Materials Project"}], "energy_above_that_mixture_meV_per_atom": 2}, "structure": {"cell": {"a": 4.985, "c": 7.923}, "sites": [["Ti", "1a", 0, 0, 0], ["Ti", "1a", 0, 0, 0.3601], ["Ti", "1b", "1/3", "2/3", 0.497], ["Ta", "1b", "1/3", "2/3", 0.8593], ["Mn", "1c", "2/3", "1/3", 0.4296], ["Mn", "1c", "2/3", "1/3", 0.9298], ["Mn", "3d", 0.4948, 0.5052, 0.1795], ["Mn", "3d", 0.8385, 0.1615, 0.6793]], "relaxed_in": "r²SCAN", "before_relaxation": {"source": "a guess, made by putting other elements into another crystal's structure, and relaxing or resizing it with learned potentials", "space_group": "P3m1", "cell": {"a": 4.841, "c": 7.988}, "sites": [["Ti", "1a", 0, 0, 0], ["Ti", "1a", 0, 0, 0.3715], ["Ti", "1b", "1/3", "2/3", 0.5015], ["Ta", "1b", "1/3", "2/3", 0.8693], ["Mn", "1c", "2/3", "1/3", 0.434], ["Mn", "1c", "2/3", "1/3", 0.9354], ["Mn", "3d", 0.4976, 0.5024, 0.1833], ["Mn", "3d", 0.8352, 0.1648, 0.6865]]}}, "notes_on_the_results": {"notes": ["The values with spin–orbit coupling rest on a further run, with no atom moved and the spins started along c. All the others leave it out. The coupling's change in the states at the Fermi level is only rough, above all near a band's edge, since its tetrahedra aren't corrected for the bands' curvature.", "The hull is built from a list of measured and predicted phases of these elements, in the same method. Most of those were relaxed by a learned potential and then loosely by DFT, which in a few left the potential's cell as it was. Where a further search of such a phase's structure and magnetic order ended lower and lowers the hull, that result counts.", "The relaxed crystal is itself among the listed phases, one built by analogy with a form of TaRe₃Mn₈.", "In its magnetic order, a distortion strains the crystal by up to 1.5% and shifts atoms by up to 0.09 Å, which is averaged out in the structure that is given."]}, "run_times": {"relaxation_and_ground_state": ["The learned potential PET-OMat, first guess at the structure, which DFT may not use (12 atoms): 5 s on 4 vCPUs (AMD EPYC).", "r²SCAN single point, 2 runs (12 atoms, spin-polarised): 1.8 min (288 k-points, light settings) and 2.8 min (75 k-points) on 4 vCPUs (AMD EPYC).", "r²SCAN single point (12 atoms, 320 k-points, spin-polarised, light settings): 2.2 min on 16 vCPUs (AMD EPYC).", "r²SCAN relaxation, 10 runs: from 9 s (12 atoms, 288 k-points, 2 steps) to 2.3 min (12 atoms, 288 k-points, spin-polarised, 10 steps) on 16 vCPUs (AMD EPYC), summing to 12 min.", "r²SCAN single point, 21 runs (12 atoms, light settings): from 16 s (320 k-points) to 72 s (320 k-points, spin-polarised) on 4 vCPUs (AMD EPYC), summing to 13 min.", "r²SCAN single point, 58 runs (spin-polarised): from 13 s (12 atoms, 384 k-points, light settings) to 87 s (12 atoms, 600 k-points) on 16 vCPUs (AMD EPYC), summing to 32 min.", "r²SCAN single point with band energies (24 atoms, 280 k-points, bands at 195 k-points, spin-polarised): 2.4 min on 16 vCPUs (AMD EPYC).", "r²SCAN single point with density of states (24 atoms, 54 k-points, 432-point k-mesh for the density of states, spin-polarised): 69 s on 16 vCPUs (AMD EPYC).", "r²SCAN+SOC single point with density of states (24 atoms, 54 k-points, 432-point k-mesh for the density of states): 3.2 min on 16 vCPUs (AMD EPYC).", "Together these used 15 vCPU-hours."]}}